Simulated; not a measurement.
{"material": "amorphous B₆₈Y₃₂ oxide", "nominal_atomic_percent": {"B": 27.2, "O": 60.0, "Y": 12.8}, "how_its_cells_were_made": "The learned potential PET-MAD-S 1.6 cooled 6 melts of about 100 atoms (starting temperature 3100 to 3800 K) at 84 to 100 K/ps, with its pressure corrected to DFT's, to 45% of their starting temperature, and then to 300 K in a few ps. VASP, in r²SCAN+rVV10 without spin, then relaxed each glass's atoms and volume at 0 K. Springs kept the hot anions from pairing. So fast a quench leaves more disorder than a real glass has, and the composition may really crystallise or unmix.", "caution": "Some of these results are doubtful; see the notes after them.", "cells": 6, "density": {"method": "The volume that VASP's r²SCAN+rVV10 gave after the learned potential's quench.", "known_error": "It was 4% from the measured density (root mean square) in 45 oxide glasses and dense films.", "g_per_cm3": 3.43}, "thermal_conductivity": {"method": "Calculated by the harmonic theory of Allen and Feldman, in r²SCAN+rVV10 without spin, by our plane-wave PAW DFT code. That relaxed each cell's atoms again at its volume, to 0.003 eV/Å, and found its force constants by perturbation theory, at 500 eV and Γ. They were interpolated to 4×4×4 wavevectors, with the long-ranged forces of the Born charges. A mode's diffusivity sums its couplings to the others by the heat flux, and we gave that sum's delta function a Gaussian's standard deviation of 1.5 to 1.7 meV, which is four spacings of the lower half of the modes. The modes have Bose–Einstein statistics, and the structure is frozen at every temperature. Anharmonicity, the long free paths of sound waves, any electrons' heat and a film's interfaces are left out.", "known_error": "It usually reads low, and it failed its check on films. For about 55 bulk oxide glasses at room temperature, it gave a median 0.8 of the measured value, and 0.65 to 1.1 for eight in ten. About a quarter of those were measured as diffusivities, which we multiplied by our own heat capacities. For 19 oxide and nitride films the median was 0.8 too, but that range was 0.5 to 1.6, and it predicted the changes between one laboratory's films no better than assuming none. In–Zn and In–Ga–Zn oxides read 0.45 to 0.75, and no oxide of Hf or Zr could be checked. Other temperatures are nearly unchecked, and the cold values can be much lower still, as Si₃N₄'s was at 100 K.", "numerical_tests": "In tests on three to fourteen oxide cells each, other k-points, a higher cutoff or HSE06 moved the value at 300 K by under 2%. Twice the atoms moved Al₂O₃'s by 2%, and SiO₂'s by −1 ± 8%. VASP's force constants, with our own sum, agreed within 3% in two cells.", "at_300_k_w_per_m_k": 0.623, "its_standard_error_over_the_cells": 0.02, "by_cell_at_300_k_w_per_m_k": {"1": 0.596, "2": 0.59, "3": 0.601, "4": 0.657, "5": 0.696, "6": 0.596}, "thermal_diffusivity_at_300_k_mm2_per_s": 0.294, "by_temperature_w_per_m_k": {"100 K": 0.365, "150 K": 0.472, "200 K": 0.54, "250 K": 0.587, "300 K": 0.623, "400 K": 0.675, "500 K": 0.711, "600 K": 0.737}}, "minimum_thermal_conductivity": {"method": "Cahill and Pohl's formula, for comparison, with the speeds of sound from Voigt's averages of VASP's r²SCAN+rVV10 elastic constants. For those a learned potential proposed how the ions follow a strain.", "known_error": "For about 75 oxides and nitrides, the value at 300 K was a median 1.0 times the measured one, and 0.7 to 1.6 for eight in ten. Such cells' Young's moduli average about a fifth under the measured ones, so the speeds are probably a tenth low.", "longitudinal_and_transverse_speeds_km_per_s": [5.69, 3.03], "at_300_k_w_per_m_k": 1.1, "at_high_temperature_w_per_m_k": 1.3}, "thermodynamics": {"method": "Our harmonic sums over the same r²SCAN+rVV10 modes of our DFT code, at constant volume.", "known_error": "They weren't checked against measurements. They leave out anharmonicity, expansion, the glass transition and the configurational entropy.", "heat_capacity_j_per_g_k": {"100 K": 0.246, "150 K": 0.367, "200 K": 0.466, "250 K": 0.548, "300 K": 0.617, "400 K": 0.725, "500 K": 0.801, "600 K": 0.855}, "vibrational_entropy_at_300_k_j_per_k_and_mole_of_atoms": 14.9, "zero_point_energy_mev_per_atom": 108.0}, "vibrations": {"method": "Our sums over the same harmonic r²SCAN+rVV10 modes and Allen–Feldman diffusivities of our DFT code, with the cells pooled. A participation ratio is 1 where all atoms share a mode's energy equally.", "known_error": "They weren't checked against measurements. In four cells of various glasses, VASP's wavenumbers agreed within about 5 cm⁻¹ (root mean square). So small a cell describes the lowest band poorly, and overstates a localised mode's participation ratio.", "columns": ["per cent of the modes", "their mean diffusivity in mm²/s", "per cent of the conductivity at 300 K", "their mean participation ratio at Γ", "per cent of the infrared intensity at Γ, by the Born charges of every cell"], "by_wavenumber_per_cm": {"0 to 100": [6.2, 0.67, 23.7, 0.27, 0.4], "100 to 200": [15.0, 0.419, 34.7, 0.31, 2.6], "200 to 300": [13.7, 0.281, 19.7, 0.35, 6.2], "300 to 400": [9.3, 0.215, 9.2, 0.29, 5.1], "400 to 500": [7.0, 0.15, 4.2, 0.24, 2.2], "500 to 600": [7.0, 0.11, 2.6, 0.25, 2.9], "600 to 700": [8.8, 0.103, 2.5, 0.24, 4.6], "700 to 800": [6.6, 0.092, 1.4, 0.18, 4.4], "800 to 900": [3.8, 0.064, 0.4, 0.19, 3.3], "900 to 1000": [3.3, 0.078, 0.3, 0.13, 5.0], "1000 to 1100": [3.0, 0.055, 0.2, 0.12, 5.8], "1100 to 1200": [3.2, 0.127, 0.3, 0.11, 12.1], "1200 to 1300": [3.8, 0.147, 0.3, 0.1, 13.9], "1300 to 1400": [4.4, 0.148, 0.2, 0.1, 14.8], "1400 to 1500": [3.8, 0.258, 0.3, 0.11, 12.4], "1500 to 1600": [1.0, 0.248, 0.1, 0.06, 3.6], "2000 to 2100": [0.1, 0.033, 0.0, 0.02, 0.6]}}, "dielectric_response": {"method": "Perturbation theory in r²SCAN+rVV10 by our DFT code, on a shifted 2×2×2 mesh, with the ions' part from the harmonic modes at Γ. One soft mode can dominate that part in a cell, so these are medians over every cell.", "known_error": "These weren't themselves checked against measurements. In 356 oxide cells both constants were a median 2% above those of a method in VASP, whose static constant erred by about 25% against measured oxides. That one was 1.6 to 1.8 times too high for five of nine films with much La or Zr, and only 0.4 to 0.6 of the four highest measured constants, those of Nb₂O₅, SrTa₂O₆, LaLuO₃ and a bismuth borate.", "electronic_dielectric_constant": 2.88, "static_dielectric_constant": 8.79, "mean_born_charges_e": {"B": 2.25, "O": -1.81, "Y": 3.7}}, "notes_on_the_results": {"caution": ["In these cells, as last relaxed in r²SCAN+rVV10 by our DFT code, boron has only two neighbours within 2 Å at 2 of 163 sites. The learned potential's fast quench often leaves such atoms, which a real glass needn't have. In r²SCAN+rVV10, cells with them typically have a harmonic mode at 1,800 to 2,100 cm⁻¹, which cells without them lack."]}, "run_times": ["r²SCAN+rVV10 relaxation, perturbation theory with a field and Allen–Feldman sums in our DFT code, 6 runs (100 atoms): 322 to 429 s each on 16 vCPUs (AMD EPYC)."]}